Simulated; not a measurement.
{"formula": "Cs2Sr3Cl8", "space_group": "C2/m", "property": "refractive index and optical absorption", "method": {"name": "r²SCAN+rVV10 by independent particles, moved to HSE06's gap, without excitons, local fields, phonons or spin–orbit coupling", "program": "dft", "known_error": "In our tests on 54 crystals with direct gaps over 1.2 eV, it missed the refractive index measured below the gap by 3% on average, while Abbe numbers were about a quarter too high, and absorption near the edge was often only half the measured."}, "notes": ["The onsets rest on HSE06's gap, which is too narrow in such halides, and leave out excitons, which lower a real edge and so take back part of that error. In our tests on five, that gap lay from 1.5 eV under the measured edge of absorption to 0.3 above it.", "The remaining notes are on the crystal's structure and ground state.", "The gap of a halide in r²SCAN+rVV10 is typically 25 to 35% too narrow, by our tests."], "structure": {"cell": {"a": 16.26, "b": 8.8, "c": 7.478, "beta": 109.51}, "sites": [["Cs", "4i", 0.2731, 0, 0.8355], ["Sr", "2a", 0, 0, 0], ["Sr", "4h", 0, 0.2586, 0.5], ["Cl", "4i", 0.0963, 0, 0.4068], ["Cl", "4i", 0.3877, 0, 0.5282], ["Cl", "8j", 0.1035, 0.2212, 0.8921]], "relaxed_in": "r²SCAN+rVV10", "starting_structure": "a calculated one from the Alexandria database"}, "values": {"refractive_index_at_long_wavelengths": 1.55, "electronic_permittivity": 2.41, "refractive_index_at_589_nm": 1.57, "birefringence_at_long_wavelengths": 0.007, "birefringence_at_589_nm": 0.007, "abbe_number": 48, "onset_of_direct_absorption_at_1_per_μm_eV": 6.68, "onset_above_band_gap_eV": 0.15, "onset_of_direct_absorption_at_10_per_μm_eV": 7.45, "direct_absorption_at_589_nm_per_μm": 0, "efficiency_of_an_ideal_solar_cell_0.5_μm_thick_by_direct_absorption_percent": 0.0}, "ground_state": {"method": "r²SCAN+rVV10", "program": "dft", "energy_above_hull_meV_per_atom": 80, "magnetic_order": "none"}, "notes_on_the_results": {"notes": ["Every transition is moved up by 0.79 eV, which makes the least direct gap 6.64 eV, as in HSE06. The band gap in HSE06 is 6.52 eV, and without phonons nothing is absorbed between the two.", "The transition across r²SCAN+rVV10's least direct gap, at Γ, is allowed: its Kane energy 2|p|²/m is 3.45 eV, as a mean over polarisations. That is summed over the 4 transitions within about 0.03 eV of the lowest. Another strong transition lies only 0.15 eV higher, and isn't counted.", "The polarisations' onsets lie close together: their spread, from where one reaches 1 per μm to where all do, is 0.03 eV.", "Up to 14 eV, the mean ε₂, smoothed by 0.1 eV, has peaks of 3.2 at 9.1 eV and 3.3 at 10.8 eV."]}, "run_times": {"this_property": ["HSE06 single point with band energies (13 atoms, 12 k-points, bands at 5 k-points): 9 s on 16 vCPUs (AMD EPYC 9R45).", "r²SCAN+rVV10 single point with independent-particle optics (13 atoms, 48 k-points, 24-point k-mesh for the optics, 159 bands, k·p interpolation between the k-points): 1.8 min on 4 vCPUs (Intel Xeon).", "r²SCAN+rVV10 single point with independent-particle optics (13 atoms, 48 k-points, 1 k-point for the optics, 66 empty bands): 58 s on 4 vCPUs (Intel Xeon).", "Together these used 14 vCPU-minutes."]}}